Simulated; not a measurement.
{"material": "amorphous Si oxynitride with 77% N", "nominal_atomic_percent": {"N": 45.49, "O": 13.59, "Si": 40.92}, "how_its_cells_were_made": "The learned potential PET-MAD-S 1.6 cooled 6 melts of about 99 atoms (starting temperature 4000 to 4200 K) at 87 to 93 K/ps, with its pressure corrected to DFT's, to 45% of their starting temperature, and then to 300 K in a few ps. VASP, in r²SCAN+rVV10 without spin, then relaxed each glass's atoms and volume at 0 K. Springs kept the hot anions from pairing. So fast a quench leaves more disorder than a real glass has, and the composition may really crystallise or unmix.", "cell": "Number 2 of 6. One cell's values scatter about the glass's.", "atoms_in_the_cell": {"N": 44, "O": 14, "Si": 40}, "structure": {"method": "A learned potential's quench, last relaxed in r²SCAN+rVV10 by our DFT code.", "cubic_cell_side_angstrom": 10.252, "positions_angstrom": {"N": [[2.81, 0.39, 7.61], [3.49, 1.22, 1.76], [1.8, 0.2, 10.15], [5.42, 7.88, 8.92], [7.69, 8.35, 9.57], [9.46, 0.06, 0.13], [6.74, 0.74, 9.13], [6.34, 6.44, 0.79], [4.16, 9.5, 4.53], [9.08, 0.01, 4.08], [8.16, 1.7, 1.65], [4.45, 4.01, 0.46], [10.14, 2.3, 5.28], [0.17, 2.29, 0.1], [7.64, 3.42, 9.78], [5.93, 9.33, 1.14], [8.05, 8.19, 4.87], [1.49, 0.16, 5.05], [6.56, 0.45, 4.06], [8.39, 5.79, 9.51], [5.29, 1.12, 6.49], [10.23, 4.83, 0.49], [2.31, 4.03, 4.14], [6.08, 7.6, 3.34], [4.56, 2.28, 3.93], [10.15, 4.43, 3.68], [2.3, 9.01, 2.47], [5.07, 4.48, 2.75], [0.63, 8.75, 7.11], [7.33, 3.09, 3.86], [2.71, 8.2, 8.88], [0.82, 6.16, 8.38], [3.68, 6.7, 0.78], [0.14, 7.81, 10.05], [5.44, 7.04, 5.72], [9.28, 4.09, 7.47], [4.96, 4.38, 5.63], [0.68, 1.05, 2.52], [8.45, 8.25, 1.94], [4.03, 5.6, 8.29], [7.4, 5.39, 4.51], [6.64, 5.58, 7.86], [0.2, 1.19, 7.7], [5.84, 1.84, 1.48]], "O": [[7.54, 10.02, 6.63], [10.13, 6.38, 5.98], [0.21, 8.0, 4.05], [8.09, 4.77, 2.01], [7.82, 2.21, 7.09], [1.95, 3.71, 1.67], [3.61, 7.04, 3.48], [1.53, 6.27, 2.37], [1.27, 4.3, 6.4], [2.24, 7.9, 5.3], [3.0, 2.48, 6.08], [2.14, 3.79, 9.27], [4.42, 0.01, 9.78], [4.3, 2.75, 8.36]], "Si": [[6.22, 9.28, 9.62], [1.08, 7.85, 8.54], [2.05, 0.31, 1.67], [2.76, 7.32, 2.12], [5.02, 0.78, 4.75], [7.85, 4.5, 8.36], [7.03, 1.7, 2.93], [0.37, 0.89, 9.41], [4.73, 7.85, 4.34], [0.23, 5.26, 7.11], [1.3, 0.11, 6.8], [9.02, 8.7, 0.32], [6.84, 6.82, 9.31], [6.9, 6.97, 4.73], [3.94, 7.08, 9.29], [7.14, 1.9, 0.18], [8.44, 4.41, 3.55], [2.49, 9.21, 4.28], [3.76, 4.08, 9.16], [7.71, 9.86, 5.03], [0.84, 3.69, 4.95], [3.69, 3.41, 4.92], [1.42, 4.73, 2.84], [2.99, 9.86, 9.11], [9.72, 1.29, 1.32], [5.19, 5.67, 6.86], [8.51, 4.55, 0.51], [9.45, 2.41, 6.9], [6.77, 0.99, 7.4], [0.22, 0.94, 4.21], [0.64, 7.76, 5.64], [4.96, 5.47, 1.28], [6.05, 4.25, 4.23], [1.14, 3.64, 0.26], [4.85, 0.4, 1.15], [3.85, 1.7, 7.21], [4.48, 2.91, 2.01], [9.06, 8.58, 3.52], [10.07, 6.18, 9.75], [6.67, 7.88, 1.79]]}}, "density": {"method": "The volume that VASP's r²SCAN+rVV10 gave after the learned potential's quench.", "known_error": "It was 4% from the measured density (root mean square) in 45 oxide glasses and dense films.", "g_per_cm3": 3.03}, "thermal_conductivity": {"method": "Calculated by the harmonic theory of Allen and Feldman, in r²SCAN+rVV10 without spin, by our plane-wave PAW DFT code. That relaxed the cell's atoms again at its volume, to 0.003 eV/Å, and found its force constants by perturbation theory, at 500 eV and Γ. They were interpolated to 4×4×4 wavevectors, with the long-ranged forces of the Born charges. A mode's diffusivity sums its couplings to the others by the heat flux, and we gave that sum's delta function a Gaussian's standard deviation of 1.9 meV, which is four spacings of the lower half of the modes. The modes have Bose–Einstein statistics, and the structure is frozen at every temperature. Anharmonicity, the long free paths of sound waves, any electrons' heat and a film's interfaces are left out.", "known_error": "It usually reads low, and it failed its check on films. For about 55 bulk oxide glasses at room temperature, it gave a median 0.8 of the measured value, and 0.65 to 1.1 for eight in ten. About a quarter of those were measured as diffusivities, which we multiplied by our own heat capacities. For 19 oxide and nitride films the median was 0.8 too, but that range was 0.5 to 1.6, and it predicted the changes between one laboratory's films no better than assuming none. In–Zn and In–Ga–Zn oxides read 0.45 to 0.75, and no oxide of Hf or Zr could be checked. Other temperatures are nearly unchecked, and the cold values can be much lower still, as Si₃N₄'s was at 100 K.", "cautions": ["Some of these results are doubtful; see the notes after them."], "at_300_k_w_per_m_k": 1.4, "along_x_y_and_z_at_300_k_w_per_m_k": [1.44, 1.41, 1.35], "by_temperature_w_per_m_k": {"100 K": 0.497, "150 K": 0.813, "200 K": 1.06, "250 K": 1.25, "300 K": 1.4, "400 K": 1.6, "500 K": 1.72, "600 K": 1.79}, "notes_on_the_results": {"cautions": ["In this cell, halving or doubling the Gaussian changes the value at 100 K by 19%."]}}, "dielectric_response": {"method": "Perturbation theory in r²SCAN+rVV10 by our DFT code, on a shifted 2×2×2 mesh, with the ions' part from the harmonic modes at Γ. One soft mode can dominate that part in a cell.", "known_error": "These weren't themselves checked against measurements. In 356 oxide cells both constants were a median 2% above those of a method in VASP, whose static constant erred by about 25% against measured oxides. That one was 1.6 to 1.8 times too high for five of nine films with much La or Zr, and only 0.4 to 0.6 of the four highest measured constants, those of Nb₂O₅, SrTa₂O₆, LaLuO₃ and a bismuth borate.", "electronic_dielectric_constant": 3.79, "static_dielectric_constant": 7.68, "mean_born_charges_e": {"N": -2.37, "O": -1.97, "Si": 3.3}}, "run_times": ["r²SCAN+rVV10 relaxation, perturbation theory with a field and Allen–Feldman sums in our DFT code (98 atoms): 329 s on 16 vCPUs (AMD EPYC)."]}